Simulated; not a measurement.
{"material": "amorphous As₄₄Ge₂₂Se₃₄", "family": "infrared chalcogenide glasses", "design": {"base": "As", "second": "Ge", "second_percent": 22, "third": "Se", "third_percent": 34, "fourth": null, "fourth_percent": 0}, "nominal_atomic_percent": {"As": 44.0, "Ge": 22.0, "Se": 34.0}, "method": "One cell of this glass, which learned potentials quenched from the melt and DFT then relaxed. One cell's values scatter about the glass's. The melts were cooled under a load, which was chosen to bring six trial glasses near their measured densities. So fast a quench leaves more disorder than a real glass has, and the composition may really crystallise or unmix. VASP then calculated the cells in r²SCAN+rVV10 at one k-point, without spin. A cell counts as relaxed if no force is over 0.15 eV/Å. A learned potential proposes how the ions follow a strain or a field, and directions in which it slides are pinned. That can leave one cell's modulus a fifth too high. The moduli are Voigt's averages, an upper bound. Neighbours are counted within 0.4 Å of the sum of their covalent radii but not across four-membered rings, and their means are over the atoms. The mean bond length averages each kind of bond's median. The formation energy is from the elements' crystals and molecules, whose runs had their own cutoff and k-meshes, with no correction. The electrons' responses are plain r²SCAN's. The spectrum is of independent electrons on a finer mesh, with the empty bands raised by HSE06's shift. Tauc's line is fitted where α is 100,000 to 400,000 per cm. The index is at 1550 nm, from that spectrum alone. The index leaves out the defects' absorption, below the Tauc gap or under 0.25 eV in r²SCAN. A nearly gapless cell's index can be a fifth from the others'.", "check_against_measurements": {"summary": "Against measurements on chalcogenide films and glasses, this method's mean error, and its root-mean-square error in a change, were: density 3% low and 4% (32 cases, and 1 with no value); Young's modulus 14% low and 20% (32 cases); index 7% high and 11% (18 cases); dielectric constant κ 4% high and 24% (8 cases, and 2 with no value); Tauc gap 22% low and 29% (27 cases). Over amorphous materials of all sorts, they were 1% high and 2% for 50 bond lengths, and 1% high and 13% for 53 coordination numbers. Between like materials the Tauc gap did no better than predicting no change. There were too few cases to judge dielectric constant κ. No formation energy or thermal conductivity was compared.", "properties": {"density": {"bar": "met", "least_change_taken_as_resolved": "10%"}, "Young's modulus": {"bar": "missed, with an error in a change of 20%, against a bar of 13% and 44% for predicting no change", "least_change_taken_as_resolved": "22%"}, "refractive index": {"bar": "missed, with an error in a change of 11%, against a bar of 3.5% and 22% for predicting no change", "least_change_taken_as_resolved": "13%"}, "mean bond length": {"bar": "missed, with an error in a change of 2.7% among films, against a bar of 2% and 22% for predicting no change", "least_change_taken_as_resolved": "4%"}, "mean coordination number": {"bar": "missed, with an error in a change of 13% (15% among films), against a bar of 10% and 69% for predicting no change", "least_change_taken_as_resolved": "17%"}}, "failed": {"Tauc gap, between like materials": "an error in a change of 29%, against a bar of 9% and 24% for predicting no change"}}, "atoms_in_the_cell": {"As": 44, "Ge": 22, "Se": 34}, "density_g_per_cm3": 4.642, "youngs_modulus_gpa": 25.941, "mean_coordination": 2.88, "mean_bond_length_angstrom": 2.445, "formation_energy_ev_per_atom": -0.044, "refractive_index": 3.252, "tauc_gap_ev": 1.206, "bulk_modulus_gpa": 18.238, "shear_modulus_gpa": 10.27, "hse06_gap_between_levels_at_gamma_ev": 0.75, "failures": ["It gave no response to a field. Its Born charges missed their sum rule by over 0.1 e an atom, as a stalled run's can, and it is left out."], "structure_from_the_learned_potential": {"cubic_cell_side_angstrom": 13.985, "positions_angstrom": {"As": [[8.074, 2.468, 0.877], [6.104, 4.005, 1.28], [0.373, 1.205, 9.452], [13.652, 9.315, 8.92], [3.22, 8.588, 2.691], [13.815, 13.926, 4.865], [11.444, 2.623, 11.49], [12.896, 11.997, 3.686], [0.211, 6.851, 1.113], [2.502, 11.653, 1.502], [4.452, 5.365, 4.904], [11.899, 12.362, 10.11], [10.479, 12.507, 4.051], [1.309, 11.915, 10.2], [12.964, 12.7, 1.3], [13.751, 13.552, 11.264], [4.623, 2.014, 1.788], [1.175, 9.224, 3.951], [6.604, 0.552, 1.496], [6.426, 7.5, 3.494], [0.622, 5.278, 8.319], [9.872, 13.465, 11.136], [0.754, 7.072, 5.134], [12.346, 7.18, 5.806], [1.151, 5.88, 10.657], [2.348, 7.979, 0.461], [13.132, 3.823, 12.888], [6.508, 4.999, 3.49], [12.871, 6.04, 11.72], [3.578, 6.158, 2.72], [6.318, 11.722, 6.088], [1.595, 13.397, 8.239], [11.481, 2.133, 2.781], [7.801, 7.818, 5.554], [11.775, 1.353, 5.182], [2.319, 6.6, 7.133], [2.408, 1.775, 10.621], [13.214, 8.628, 2.503], [7.893, 8.193, 1.659], [11.525, 5.577, 9.696], [1.66, 10.219, 13.666], [9.01, 1.968, 3.145], [9.965, 5.413, 2.013], [12.088, 4.533, 2.905]], "Ge": [[1.271, 5.661, 3.047], [5.688, 7.213, 10.094], [9.734, 7.102, 10.333], [11.787, 4.832, 5.337], [4.305, 2.663, 8.614], [4.749, 4.69, 11.867], [3.249, 3.197, 4.82], [7.876, 12.645, 7.852], [8.183, 3.825, 10.568], [13.544, 12.773, 7.059], [4.375, 10.464, 11.111], [2.038, 8.72, 8.497], [12.886, 7.008, 8.222], [5.437, 10.056, 7.568], [10.28, 9.769, 11.833], [4.806, 11.84, 0.49], [7.852, 10.444, 2.68], [7.374, 1.7, 7.746], [7.966, 10.228, 5.114], [1.353, 3.64, 11.687], [13.417, 10.329, 0.654], [8.812, 4.27, 3.855]], "Se": [[6.038, 0.151, 8.878], [9.264, 2.351, 9.098], [8.409, 0.424, 6.116], [5.867, 13.659, 13.358], [9.324, 7.728, 12.596], [5.845, 7.776, 6.974], [6.234, 2.812, 11.527], [9.518, 4.614, 6.058], [2.997, 4.161, 13.387], [5.262, 9.864, 13.259], [1.333, 3.307, 3.283], [6.196, 3.616, 7.151], [7.893, 5.893, 9.295], [10.214, 10.7, 5.628], [4.692, 1.468, 4.118], [8.98, 11.636, 12.459], [5.724, 11.457, 2.654], [10.039, 7.718, 2.678], [10.092, 9.313, 9.469], [13.01, 3.077, 6.334], [3.108, 10.471, 7.311], [5.933, 6.562, 12.536], [12.607, 9.894, 12.389], [4.046, 5.147, 9.614], [2.457, 2.632, 6.956], [10.899, 0.766, 12.942], [13.415, 10.348, 6.748], [9.696, 11.72, 1.885], [6.346, 10.355, 9.794], [3.387, 12.635, 11.179], [1.189, 13.58, 0.932], [3.001, 8.525, 10.728], [9.782, 4.226, 12.285], [11.542, 13.581, 8.068]]}}, "structure_relaxed_by_dft": {"cubic_cell_side_angstrom": 13.944, "positions_angstrom": {"As": [[8.062, 2.412, 0.844], [6.174, 4.071, 1.24], [0.288, 1.231, 9.479], [13.627, 9.309, 8.86], [3.196, 8.554, 2.68], [13.866, 13.904, 4.848], [11.439, 2.779, 11.454], [12.93, 11.963, 3.672], [0.224, 6.82, 1.075], [2.522, 11.608, 1.539], [4.338, 5.261, 4.981], [11.861, 12.287, 10.066], [10.489, 12.381, 4.007], [1.313, 11.865, 10.223], [12.951, 12.731, 1.294], [13.696, 13.516, 11.262], [4.53, 2.161, 1.678], [1.116, 9.192, 3.914], [6.464, 0.618, 1.495], [6.428, 7.369, 3.627], [0.558, 5.266, 8.237], [9.873, 13.497, 11.04], [0.698, 7.042, 5.102], [12.243, 7.173, 5.753], [1.045, 5.976, 10.562], [2.367, 7.951, 0.433], [13.044, 3.988, 12.93], [6.415, 4.865, 3.56], [12.763, 6.181, 11.718], [3.547, 6.122, 2.795], [6.463, 11.755, 6.226], [1.657, 13.434, 8.326], [11.464, 2.051, 2.759], [7.78, 7.741, 5.691], [11.794, 1.353, 5.193], [2.284, 6.567, 7.079], [2.29, 1.828, 10.735], [13.13, 8.598, 2.43], [7.799, 8.042, 1.696], [11.425, 5.636, 9.706], [1.699, 10.215, 13.63], [8.976, 1.79, 3.099], [9.778, 5.212, 1.968], [11.958, 4.465, 2.812]], "Ge": [[1.231, 5.615, 3.036], [5.625, 7.188, 9.95], [9.615, 7.162, 10.273], [11.691, 4.823, 5.259], [4.293, 2.57, 8.639], [4.736, 4.717, 11.746], [3.093, 3.117, 4.829], [8.108, 12.59, 7.962], [8.151, 3.833, 10.473], [13.611, 12.768, 7.065], [4.415, 10.397, 11.157], [2.057, 8.698, 8.476], [12.8, 7.03, 8.162], [5.465, 10.065, 7.609], [10.239, 9.847, 11.77], [4.836, 11.747, 0.532], [7.864, 10.304, 2.712], [7.41, 1.672, 7.692], [7.97, 10.169, 5.167], [1.286, 3.744, 11.677], [13.383, 10.35, 0.623], [8.692, 4.074, 3.887]], "Se": [[6.176, 0.057, 8.874], [9.299, 2.348, 9.073], [8.531, 0.38, 6.104], [5.864, 13.571, 13.338], [9.261, 7.824, 12.543], [5.68, 7.777, 6.894], [6.2, 2.811, 11.405], [9.438, 4.574, 6.036], [2.99, 4.354, 13.307], [5.262, 9.732, 13.306], [1.226, 3.257, 3.244], [6.234, 3.592, 7.102], [7.851, 5.874, 9.152], [10.266, 10.592, 5.602], [4.61, 1.508, 3.989], [8.93, 11.714, 12.387], [5.764, 11.392, 2.703], [9.99, 7.527, 2.589], [10.069, 9.36, 9.405], [13.003, 3.146, 6.281], [3.131, 10.517, 7.379], [6.02, 6.537, 12.392], [12.582, 9.973, 12.307], [3.977, 5.104, 9.504], [2.373, 2.528, 6.97], [10.969, 0.856, 12.83], [13.498, 10.364, 6.692], [9.786, 11.424, 1.863], [6.398, 10.247, 9.849], [3.392, 12.544, 11.278], [1.236, 13.539, 0.88], [3.025, 8.498, 10.707], [9.689, 4.332, 12.224], [11.549, 13.519, 8.002]]}}, "run_times": ["melt and quench on a learned NEP in LAMMPS, and an anneal on PET-MAD-S 1.6, 6 runs (100 atoms): 823 to 996 s each on 4 vCPUs (AMD EPYC, Intel Xeon).", "r²SCAN+rVV10 relaxation in VASP, 6 runs (100 atoms): 412 to 1,402 s each on 16 vCPUs (AMD EPYC, Intel Xeon).", "r²SCAN response to a field in VASP, 4 runs (100 atoms): 1,516 to 4,083 s each on 16 vCPUs (AMD EPYC, Intel Xeon).", "r²SCAN+rVV10 force constants in VASP, 3 runs (100 atoms): 419 to 675 s each on 16 vCPUs (AMD EPYC, Intel Xeon).", "r²SCAN+rVV10 elastic constants in VASP, 6 runs (100 atoms): 637 to 1,459 s each on 16 vCPUs (AMD EPYC).", "HSE06 levels in VASP, 4 runs (100 atoms): 131 to 210 s each on 16 vCPUs (AMD EPYC, Intel Xeon).", "r²SCAN optical spectrum in VASP, 4 runs (100 atoms): 516 to 710 s each on 16 vCPUs (AMD EPYC)."]}